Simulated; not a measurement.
{"formula": "Ba2Mg4SnGe3", "space_group": "P-4m2", "property": "optical response and colour of a metal", "method": {"name": "r²SCAN", "program": "dft", "known_error": "In our tests on 21 metals, its reflectance near 633 nm missed the measured one by 4 percentage points in the median, but by 19 to 28 in copper, TiN and AuAl₂, and in an earlier test by 38 in VN."}, "notes": ["The spectrum is that of independent particles, without local fields or spin–orbit coupling. The free electrons' damping isn't calculated, but taken as 0.1 eV. The transitions between bands are smeared by 0.1 eV, and their lifetimes, which would smooth peaks and dips, are left out.", "A reflectance is a flat surface's at normal incidence, and the colour is that of its mirror reflection in daylight. They and ε are means over polarisations. The film is free-standing and has that mean ε, and the sunlight is AM1.5G. The sphere is far smaller than the wavelength, and a value for a range is a mean over photon energy.", "The lowest plasmon is taken as the first energy at which ε₁ rises through zero with an ε₂ under 2, or under 5 if that zero is sharp. The strongest peak of energy loss can lie far higher. Over 8 eV ε₁ often grazes zero, so the plasmon can be many eV wide, and another zero could have counted. Its energy hasn't been tested against measurement."], "values": {"unscreened_plasma_energy_of_free_electrons_eV": 4.22, "least_unscreened_plasma_energy_over_polarisations_eV": 0.46, "polarisation_of_plasmon_and_onset": "across c", "lowest_plasmon_eV": 11.7, "interband_onset_eV": null, "reflectance_percent": {"450 nm": 51, "550 nm": 43, "633 nm": 38, "650 nm": 38}, "permittivity_at_633_nm": {"ε1": 12, "ε2": 12}, "interband_ε2": {"0.5 eV": 23, "0.75 eV": 7.9, "1 eV": 4.7, "1.25 eV": 5.1, "1.5 eV": 6.9, "2 eV": 12, "3 eV": 20, "5 eV": 5.8}, "colour_CIELAB": {"L*": 72, "a*": -2, "b*": -9, "C*": 9}, "sunlight_absorbed_by_an_opaque_piece_percent": 50, "daylight_through_a_10_nm_film_percent": 27, "width_of_hyperbolic_range_eV": 0.97, "absorption_of_a_small_sphere_in_water_um2_per_um3": {"400 to 700 nm": 10, "700 to 1350 nm": 9.5}, "mean_interband_ε2_from_800_to_2500_nm": 7.5}, "structure": {"cell": {"a": 4.717, "c": 11.554}, "sites": [["Ba", "2g", 0, 0.5, 0.2456], ["Mg", "1a", 0, 0, 0], ["Mg", "1b", 0.5, 0.5, 0], ["Mg", "2g", 0, 0.5, 0.6408], ["Sn", "1c", 0.5, 0.5, 0.5], ["Ge", "1d", 0, 0, 0.5], ["Ge", "2g", 0, 0.5, 0.8705]], "relaxed_in": "r²SCAN", "starting_structure": "a calculated one from the Alexandria database"}, "ground_state": {"method": "r²SCAN", "program": "dft", "energy_above_hull_meV_per_atom": 29, "magnetic_order": "none"}, "notes_on_the_results": {"notes": ["The free electrons' plasma energy is 4.22 eV (5.2 across c and 0.5 along c). The plasmon is given for light polarised across c, where the crystal conducts best. That polarisation's ε₁ first rises through zero at 1.48 eV, but with an ε₂ of 5.9 that is too damped to count as a plasmon. The lowest zero that is sharp, or has little loss, is the plasmon at 11.70 eV.", "Up to 8 eV, the mean ε₂ of the transitions between bands has a local peak of 21 at 2.6 eV. For light polarised across c, the ε₂ of the transitions between bands is already over 1 at 0.3 eV, the lowest energy that is looked at, so no onset is given. A clear window, in which it stays under 1 just above the plasmon, is looked for only where the plasmon lies under 5 eV.", "At 633 nm, by axis, ε is 6.9 + 8.2i across c and 23 + 19i along c. Depending on the polarisation, it reflects 33% across c and 50% along c, a contrast of 17 points.", "Between 0.5 and 5 eV, a small sphere of it in water absorbs with its most prominent peak at 1.38 eV, where its cross-section for each volume is 17 μm² per μm³ and ε is −2.8 + 5.8i for the polarisation that absorbs most. By 5 eV that cross-section has risen further, to 89. The sphere's plasmon needs ε₁ near −3.5 and a small ε₂.", "From 0.3 eV, the lowest energy that is looked at, to 1.27 eV the crystal is hyperbolic: ε₁ is negative for one polarisation and positive for another, and in both larger in size than ε₂. The loss matters least at 0.84 eV, where ε is −33 + 12i across c and 18 + 4.3i along c. Its upper end is set by the negative ε₁, and just beyond it ε is −5.9 + 6.1i across c."]}, "run_times": {"this_property": ["r²SCAN single point with independent-particle optics (10 atoms, 256 k-points, 128-point k-mesh for the optics, 141 bands, k·p interpolation between the k-points): 3.1 min on 4 vCPUs (AMD EPYC)."]}}